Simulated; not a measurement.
{"formula": "BiNiO3", "space_group": "R-3", "property": "relaxed structure and formation energy", "method": {"name": "r²SCAN+U (U = 2.4 eV on Ni)", "program": "dft", "known_error": "On oxides and halides with a U in our tests, it missed measured formation enthalpies by 0.03 eV per atom and volumes by 1% on average. Its competing phases and elements may have used any of our builds. Put on one zero, their energies agreed within 0.13 meV per atom in nine of ten, but about one magnetic run in fifty ended in another state."}, "notes": ["A learned potential took the relaxation's first steps, and DFT finished it. No distortion of lower symmetry was looked for, except any that an order of spins or orbitals brings, so the crystal may be unstable against one.", "The values with spin–orbit coupling rest on a further run, with no atom moved and the spins started along c. All the others leave it out. In our tests on four compounds of Pb, formation energies lay 0.12 eV per atom below measured enthalpies on average without the coupling, and 0.03 below with it.", "The hull is built from a list of measured and predicted phases of these elements, in the same method. Most of those were relaxed by a learned potential and then loosely by DFT, which in a few left the potential's cell as it was.", "The energies of the metals with a U, and of O₂, F₂ and Cl₂, each have a shift that is fitted to measured formation enthalpies.", "The states at the Fermi level are averaged over about 0.1 eV.", "The formation energy is relative to rhombohedral Bi, Ni's fitted energy and O₂'s fitted energy.", "r²SCAN+U can choose the wrong magnetic order, or give one to a crystal that really has none."], "caution": "Some of these results are doubtful; see the notes after them.", "structure": {"cell": {"a": 5.495, "c": 14.406}, "sites": [["Bi", "6c", 0, 0, 0.1351], ["Ni", "6c", 0, 0, 0.3473], ["O", "18f", 0.0235, 0.3037, 0.2541]], "relaxed_in": "r²SCAN+U (U = 2.4 eV on Ni)", "before_relaxation": {"source": "a calculated one from the Open Quantum Materials Database", "space_group": "R-3", "cell": {"a": 5.493, "c": 14.375}, "sites": [["Bi", "6c", 0, 0, 0.1355], ["Ni", "6c", 0, 0, 0.3481], ["O", "18f", 0.0247, 0.3055, 0.2547]]}}, "values": {"formation_energy_eV_per_atom": -1.071, "energy_above_hull_meV_per_atom": 143, "band_gap_eV": 0.0, "states_at_fermi_level_per_eV_per_atom": 0.27, "unenhanced_sommerfeld_coefficient_mJ_per_K2_per_mol_of_atoms": 0.63, "density_g_per_cm3": 8.35, "volume_Å3_per_atom": 12.56, "magnetic_order": "ferromagnetic", "kind_of_order_is_decided_in_this_method": false, "net_moment_μB_per_formula_unit": 1.12, "formation_energy_with_spin_orbit_eV_per_atom": -0.977, "band_gap_with_spin_orbit_eV": 0.0, "dimensions_of_bonding": 3, "is_polar": false, "nearest_neighbours_Å": {"Ni–O": 2.09, "Bi–O": 2.2}, "neighbours": {"Bi": "6 O (3 at 2.20 and 3 at 2.35 Å) [BiO₆ octahedron, angles 73 to 107°]", "Ni": "6 O at 2.09 Å [NiO₆ octahedron, angles 80 to 101°]", "O": "2 Ni at 2.09 Å and 2 Bi at 2.20 and 2.35 Å"}, "shortest_distances_of_other_pairs_Å": {"Bi–Ni": 3.06, "Ni–Ni": 3.2, "Bi–Bi": 3.3}, "lowest_mixture_of_other_formulas": [{"formula": "Ni7O8", "space_group": "Fm-3m", "share_of_atoms": 0.429, "formation_energy_eV_per_atom": -1.166, "structure_is_from": "our own calculations"}, {"formula": "Bi4O7", "space_group": "P-1", "share_of_atoms": 0.314, "formation_energy_eV_per_atom": -1.291, "structure_is_from": "the Materials Project"}, {"formula": "BiO2", "space_group": "C2/c", "share_of_atoms": 0.257, "formation_energy_eV_per_atom": -1.199, "structure_is_from": "the Materials Project"}], "energy_above_that_mixture_meV_per_atom": 143}, "measured": ["Measured on BiNiO3 (triclinic distorted perovskite, P-1): band gap 1.1 eV (powder, soft X-ray emission and absorption)."], "notes_on_the_results": {"notes": ["Through its 6 O, Bi shares a face with 1 Ni, edges with 3 Bi, and corners with 9 Ni. Through its 6 O, Ni shares a face with 1 Bi, edges with 3 Ni, and corners with 9 Bi.", "Another structure of this formula, one from the Materials Project in space group P2_1/m, lies 110 meV per atom below the crystal. That structure has a formation energy of −1.181 eV per atom and 11.6 Å³ per atom, and is listed with 20 atoms in its primitive cell. On its own mesh of k-points, that structure's gap is 0.8 eV in r²SCAN+U (a full calculation may find another magnetic order, and a gap that differs by about 1 eV).", "The magnetic order is undecided, since the lowest states are too close to rank with confidence.", "Occupations of the d shells' natural orbitals, out of 1 for each spin, with U = 2.4 eV on Ni: Ni, majority 0.99 × 3, 0.98 × 2 and minority 1.00 × 2, 0.99, 0.15 × 2.", "The electrons with a U may settle in several states, and this is the lowest that a search found in this cell.", "Its electrons could fill whole bands, but these overlap the next by at least 0.80 eV.", "The crystal comes out as a metal with its U, which suits insulators: a U favours moments, and an order of charges or orbitals that would open a gap can be missed."]}, "run_times": {"relaxation_and_ground_state": ["The learned potential PET-OMat, first guess at the structure, which DFT may not use (10 atoms): 9 s on 4 vCPUs (AMD EPYC).", "r²SCAN+U single point, 9 runs (10 atoms): from 7 s (50 k-points, spin-polarised, light settings) to 18 s (200 k-points, spin-polarised, light settings) on 4 vCPUs (AMD EPYC), summing to 1.9 min.", "r²SCAN+U single point, 10 runs (spin-polarised): from 7 s (20 atoms, 81 k-points, light settings) to 23 s (20 atoms, 392 k-points) on 16 vCPUs (AMD EPYC), summing to 2.2 min.", "r²SCAN+U search for the lowest filling of the orbitals, 2 runs (10 atoms, 25 k-points, spin-polarised, light settings): 7 to 22 s each on 4 vCPUs (AMD EPYC).", "r²SCAN+U relaxation, 2 runs (spin-polarised, 6 steps): 12 s (10 atoms, 7×7×7 k-mesh) and 29 s (20 atoms, 196 k-points) on 16 vCPUs (AMD EPYC).", "r²SCAN+U single point with band energies, 2 runs (10 atoms, 784 k-points, spin-polarised): 15 s (bands at 31 k-points) and 27 s (bands at 294 k-points) on 16 vCPUs (AMD EPYC).", "r²SCAN+U single point with density of states (10 atoms, 196 k-points, 1,568-point k-mesh for the density of states, spin-polarised): 16 s on 16 vCPUs (AMD EPYC).", "r²SCAN+U+SOC single point with density of states (10 atoms, 196 k-points, 1,568-point k-mesh for the density of states): 35 s on 16 vCPUs (AMD EPYC).", "Together these used 82 vCPU-minutes."]}}